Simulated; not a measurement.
{"formula": "Ti3Sb2(PO4)6", "space_group": "R3", "property": "electric field gradients and quadrupole couplings", "method": {"name": "r²SCAN", "program": "dft", "known_error": "In our tests on 74 crystals, 83 quadrupole couplings of various elements lay typically 10% from the measured ones, and within 25% four times in five, though small ones can be far off."}, "notes": ["The gradients are for atoms at rest. Vzz is the tensor's principal value of largest size. A coupling is the size of eQVzz/h, for the isotope's tabulated quadrupole moment Q (Stone, IAEA, INDC(NDS)-0833, 2021). A site's number counts its element's sites in the structure's order.", "Spin–orbit coupling is left out, which can move the gradients at and beside Sb. In our tests it moved some heavy elements' by next to nothing, and Bi's in Bi₂Se₃ by over half.", "The remaining notes are on the crystal's structure and ground state.", "The gap in r²SCAN is typically 20 to 30% too narrow, by our tests."], "caution": "Some of these results are doubtful; see the notes after them.", "values": {"sites": {"Ti1": {"Vzz_1e21_V_per_m2": 1.45, "asymmetry": 0.0, "isotope": "49Ti", "quadrupole_coupling_size_MHz": 8.68, "highest_NQR_line_MHz": 1.86}, "Ti2": {"Vzz_1e21_V_per_m2": 0.57, "asymmetry": 0.0, "isotope": "49Ti", "quadrupole_coupling_size_MHz": 3.42, "highest_NQR_line_MHz": 0.734}, "Ti3": {"Vzz_1e21_V_per_m2": 0.28, "asymmetry": 0.0, "isotope": "49Ti", "quadrupole_coupling_size_MHz": 1.66, "highest_NQR_line_MHz": 0.356}, "Sb1": {"Vzz_1e21_V_per_m2": -21.6, "asymmetry": 0.0, "Vzz_axis": "along c", "isotope": "121Sb", "quadrupole_coupling_size_MHz": 283, "highest_NQR_line_MHz": 84.9}, "Sb2": {"Vzz_1e21_V_per_m2": -28.6, "asymmetry": 0.0, "Vzz_axis": "along c", "isotope": "121Sb", "quadrupole_coupling_size_MHz": 375, "highest_NQR_line_MHz": 112}, "P1": {"Vzz_1e21_V_per_m2": 2.38, "asymmetry": 0.77}, "P2": {"Vzz_1e21_V_per_m2": -4.48, "asymmetry": 0.9}, "O1": {"Vzz_1e21_V_per_m2": 9.62, "asymmetry": 0.12, "isotope": "17O", "quadrupole_coupling_size_MHz": 5.96, "highest_NQR_line_MHz": 1.78}, "O2": {"Vzz_1e21_V_per_m2": 8.52, "asymmetry": 0.2, "isotope": "17O", "quadrupole_coupling_size_MHz": 5.27, "highest_NQR_line_MHz": 1.57}, "O3": {"Vzz_1e21_V_per_m2": 9.59, "asymmetry": 0.32, "isotope": "17O", "quadrupole_coupling_size_MHz": 5.94, "highest_NQR_line_MHz": 1.75}, "O4": {"Vzz_1e21_V_per_m2": 9.16, "asymmetry": 0.14, "isotope": "17O", "quadrupole_coupling_size_MHz": 5.67, "highest_NQR_line_MHz": 1.69}, "O5": {"Vzz_1e21_V_per_m2": 12.2, "asymmetry": 0.33, "isotope": "17O", "quadrupole_coupling_size_MHz": 7.56, "highest_NQR_line_MHz": 2.22}, "O6": {"Vzz_1e21_V_per_m2": 8.01, "asymmetry": 0.41, "isotope": "17O", "quadrupole_coupling_size_MHz": 4.96, "highest_NQR_line_MHz": 1.44}, "O7": {"Vzz_1e21_V_per_m2": 9.03, "asymmetry": 0.21, "isotope": "17O", "quadrupole_coupling_size_MHz": 5.59, "highest_NQR_line_MHz": 1.66}, "O8": {"Vzz_1e21_V_per_m2": -9.4, "asymmetry": 0.83, "isotope": "17O", "quadrupole_coupling_size_MHz": 5.82, "highest_NQR_line_MHz": 1.58}}}, "structure": {"cell": {"a": 8.397, "c": 22.856}, "sites": [["Ti", "3a", 0, 0, 0], ["Ti", "3a", 0, 0, 0.2061], ["Ti", "3a", 0, 0, 0.5248], ["Sb", "3a", 0, 0, 0.375], ["Sb", "3a", 0, 0, 0.8193], ["P", "9b", 0.0156, 0.7243, 0.1049], ["P", "9b", 0.0245, 0.3357, 0.2802], ["O", "9b", -0.0131, 0.1787, 0.5645], ["O", "9b", -0.0706, 0.1459, 0.2508], ["O", "9b", 0.0519, 0.833, 0.0491], ["O", "9b", 0.0504, 0.8428, 0.158], ["O", "9b", 0.0718, 0.8494, 0.7714], ["O", "9b", 0.1202, 0.3326, 0.3348], ["O", "9b", 0.1817, 0.4566, 0.621], ["O", "9b", 0.1537, 0.6505, 0.1114]], "relaxed_in": "r²SCAN", "starting_structure": "a calculated one from the Materials Project"}, "ground_state": {"method": "r²SCAN", "program": "dft", "energy_above_hull_meV_per_atom": 70, "magnetic_order": "none"}, "notes_on_the_results": {"notes": ["By Löwdin's projections, Sb1's p orbital along the axis of Vzz holds 0.60 electrons, and the two across it 0.46 each on average; Sb2's p orbital along the axis of Vzz holds 0.74 electrons, and the two across it 0.45 each on average. These counts move charge from anions to cations, so they compare only between sites with like neighbours, and to about 0.03 electron. In our tests such counts followed large changes of a gradient, but not always those of about 10%.", "Where the asymmetry is near 1, Vzz's sign and axis say little.", "The remaining notes are on the crystal's structure and ground state.", "The crystal's relaxation moved far from the starting structure."]}, "run_times": {"this_property": ["r²SCAN single point with electric field gradients (35 atoms, 98 k-points): 23 s on 16 vCPUs (Intel Xeon).", "r²SCAN single point (35 atoms, 98 k-points): 42 s on 16 vCPUs (Intel Xeon).", "Together these used 17 vCPU-minutes."]}}